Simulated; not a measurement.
{"formula": "PbBr2", "space_group": "Pnma", "property": "refractive index and optical absorption", "method": {"name": "r²SCAN+rVV10 by independent particles, moved to HSE06's gap, without excitons, local fields, phonons or spin–orbit coupling", "program": "dft", "known_error": "In our tests on 54 crystals with direct gaps over 1.2 eV, it missed the refractive index measured below the gap by 3% on average, while Abbe numbers were about a quarter too high, and absorption near the edge was often only half the measured."}, "notes": ["The onsets share the error of HSE06's gap. In our tests on ten halides of Tl or Pb, HSE06 without spin–orbit coupling missed the measured gap by 0.3 eV on average, either way.", "In our tests on five halides of Tl or Pb, HSE06's gap with the coupling was 0.4 to 1.0 eV narrower than the measured one.", "Coordinates of k are in the reciprocal axes of the conventional cell.", "The remaining notes are on the crystal's structure and ground state.", "Without spin–orbit coupling, the gap in r²SCAN+rVV10 of a halide of Tl or Pb is typically about 10% too narrow.", "With spin–orbit coupling a gap in r²SCAN+rVV10 is usually too narrow, so it needn't be nearer the real one than the gap without."], "caution": "Some of these results are doubtful; see the notes after them.", "values": {"refractive_index_at_long_wavelengths": 2.35, "electronic_permittivity": 5.53, "refractive_index_at_589_nm": 2.47, "refractive_index_at_589_nm_by_polarisation": {"along a": 2.46, "along b": 2.51, "along c": 2.46}, "birefringence_at_long_wavelengths": 0.045, "birefringence_at_589_nm": 0.051, "abbe_number": 15, "onset_of_direct_absorption_at_1_per_μm_eV": 4.18, "onset_above_band_gap_eV": 0.12, "onset_of_direct_absorption_at_10_per_μm_eV": 4.28, "direct_absorption_at_589_nm_per_μm": 0, "efficiency_of_an_ideal_solar_cell_0.5_μm_thick_by_direct_absorption_percent": 0.0}, "measured": ["The measured optical gap is about 3.97 eV, the peak of an exciton, below 8 K, from polarised reflection spectra, on a single crystal, taken here to be of the form with space group Pnma (Iwanaga et al., Physical Review B, 2000).", "A measured optical gap includes the effect of vibrations, which usually narrow it, by as much as 1 eV in the widest gaps. The exciton's binding lowers it too, and only some calculations include that. It can lie above a calculated one where the gap is indirect or forbidden, or where it is read from a Tauc plot, which depends on the kind of transition that is assumed.", "Measured: refractive index 2.53 (white light)."], "structure": {"cell": {"a": 8.004, "b": 4.725, "c": 9.58}, "sites": [["Pb", "4c", 0.2344, 0.25, 0.0895], ["Br", "4c", 0.0172, 0.25, 0.8384], ["Br", "4c", 0.1419, 0.25, 0.4206]], "relaxed_in": "r²SCAN+rVV10", "starting_structure": "a measured one from the Crystallography Open Database"}, "ground_state": {"method": "r²SCAN+rVV10", "program": "dft", "energy_above_hull_meV_per_atom": 0, "magnetic_order": "none"}, "notes_on_the_results": {"notes": ["Every transition is moved up by 0.52 eV, which makes the least direct gap 4.18 eV, as in HSE06. The band gap in HSE06 is 4.06 eV, and without phonons nothing is absorbed between the two.", "The transition across r²SCAN+rVV10's least direct gap, at a point near k = (0.37, 0, 0.37), is allowed: its Kane energy 2|p|²/m is 1.39 eV, as a mean over polarisations (2.4 along a, 0.00 along b and 1.8 along c). Another strong transition lies only 0.09 eV higher, and isn't counted.", "Up to 11 eV, the mean ε₂, smoothed, has a peak of 13 at 5.8 eV.", "Spin–orbit coupling, which is left out, narrows the least direct gap by 0.68 eV, and may move the onsets by as much."]}, "run_times": {"this_property": ["HSE06 single point with band energies (12 atoms, 16 k-points, bands at 11 k-points): 24 s on 16 vCPUs (AMD EPYC).", "r²SCAN+rVV10 single point with independent-particle optics, 2 runs (12 atoms, 54 k-points): 27 s (1 k-point for the optics, 31 empty bands) and 4.4 min (64 empty bands) on 4 vCPUs (AMD EPYC).", "Together these used 26 vCPU-minutes."]}}